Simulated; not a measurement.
{"step": "SiCl2* → SiCl* + Cl*", "face": "Mo(321)", "about": "Part of a network of reactions for the thermal atomic layer deposition of Mo on itself. The slab was cut from the crystal at rev-vdW-DF2's lattice (a = 3.149 Å), and is 8.2 Å thick, with its lowest 45% of atoms held. It has narrow (110) terraces, between close-packed steps. In rev-vdW-DF2's tests of this slab with Cl, CO and an adatom, a finer k-mesh than the energies' moved an energy of adsorption by up to 0.02 eV (0.9%), a wider cell (where the site was the same) by 0.010 eV (0.5%), and more held layers by 0.007 eV (0.4%), where the percentages are of those energies' mean size.", "method": "Plane-wave PAW DFT in our DFT code. rev-vdW-DF2 made the structures and vibrations, from starts that learned potentials proposed, and r²SCAN+rVV10, optB88-vdW and RPBE are single points on those structures. optB88-vdW is close kin to rev-vdW-DF2, so their agreement shows little, and RPBE has no dispersion, so it binds large fragments too weakly. A star marks what is adsorbed. Each fragment is alone in its cell on a clean face, where a film that grows is crowded and rough. Energies are electronic, with no zero-point energy unless they say so. The slab is Mo66, with its lowest 30 atoms held, in a cell of 1.11 nm² by 25 Å, with a dipole correction. Its k-mesh is 2×2 shifted for structures and 3×3 for energies, which are extrapolated from a Gaussian smearing of 0.2 eV. Each energy had a search for lower electronic states. rev-vdW-DF2's also tested for a magnet, and the other methods have spin only where it found one. Wavenumbers are with the slab held still, so by the reduced mass the stretch of a bond to one of its atoms is too low, by up to about half where that atom is much the lighter. Reactants and products are each at their lowest found, and apart, from runs that aren't among those timed here. Free molecules and solids were relaxed in rev-vdW-DF2 too, in cells and meshes of their own, and each method has one cutoff for them and the slab. Atoms count as bonded within 1.22 times the sum of their covalent radii plus 0.1 Å, and hollows of different stacking aren't told apart.", "search": "The learned potential PET-MAD began 18 scans and 40 guesses with the bonds half made, and refined the lowest, which it also tried at 24 other places. Another learned potential climbed from 32 copies of the lowest tops. DFT tried 3 of the lowest paths, and a lower one may exist. Moves between sites and conformers are taken to be faster than the step. One calculator jumped between all these structures, which is the likely cause of any warning on its trajectory's energy.", "known_errors": ["Against 15 barriers of small molecules on Ru, Rh, Ir and NiAl, derived from measurements (three are those of functionals that match molecular beams, one of them RPBE), the mean absolute error was 0.41 eV (46% of the mean size) in rev-vdW-DF2, 0.50 (55%) in r²SCAN+rVV10, 0.35 (39%) in optB88-vdW and 0.16 (18%) in RPBE. On average rev-vdW-DF2 put the 7 from the gas 0.56 eV (77%) too low, the 5 splittings on the surface 0.29 eV (31%) too low and the 3 recombinations 0.28 eV (22%) too high. In rev-vdW-DF2, 29 differences between them of over 0.2 eV (0.87 on average) were 58% off, and 86% had the right sign. So rev-vdW-DF2 missed our pass mark (0.2 eV and 25%, with differences under 50% off and 85% right in sign). RPBE met it. Trends between faces are barely tested. No measured case had a halogen, a precursor or a large ligand, or was on Mo or a silicide.", "A random 162 steps were searched again on PET-MAD alone, about three times as hard and from another seed. In rev-vdW-DF2 its top was over 0.1 eV lower (about 14% of a typical barrier) in 24, and that much higher in 11. Only 10 of the lower ones were converged saddles that lead to the products, and those were at most 0.5 eV lower.", "As a test of the program alone, VASP made r²SCAN+rVV10 single points on the same structures for 1099 steps of smaller fragments without spin. Its barriers differed from our DFT code's by a mean 0.004 eV (0.6% of their mean size), and by at most 0.03."], "outcome": "On the lowest proposed path DFT found no saddle, and its start relaxed straight to the products. The top is no stationary point: DFT relaxed it with its reacting coordinates held where PET-MAD's path was highest, and with springs on any other bond within the adsorbate that was about to part.", "top_above_the_free_molecule_eV": {"rev-vdW-DF2": -3.94, "r²SCAN+rVV10": -4.46, "optB88-vdW": -3.8, "RPBE": -2.99, "range": "1.47 eV, 39% of their mean size (0.66 eV without RPBE)", "signs": "agree"}, "rates": {"about": "By transition-state theory, at kT/h over the highest in free energy of the top and the two sides, with no tunnelling, diffusion or count of equivalent paths. Where two fragments meet, a constant is per site, and is to be multiplied by both coverages. The adsorbate's atoms vibrate harmonically on a rigid slab, with imaginary modes and those under 50 cm⁻¹ raised to that, which understates the entropy of what is loosely bound.", "°C": [200, 300, 400], "backward": {"rev-vdW-DF2_zero_point_change_to_the_top_eV": -0.02, "rev-vdW-DF2_prefactor_over_the_top_at_300_°C_per_s": "2.2e+12", "log10_rate_constant_per_s": {"rev-vdW-DF2": [0.6, 2.6, 4.1], "r²SCAN+rVV10": [-0.8, 1.5, 3.1], "optB88-vdW": [0.4, 2.5, 4.0], "RPBE": [-1.7, 0.8, 2.5], "range": [2.3, 1.8, 1.6], "range_without_RPBE": [1.4, 1.1, 1.0]}}}, "in_rev-vdW-DF2": {"apart": {"Cl*": "Cl to 2 Mo", "SiCl*": "Si to 6 Mo"}, "along_the_path": {"top": {"eV_against_the_top_on_the_structures_mesh": 0.0, "parting_Cl1–Si2_Å": 2.37, "bonded": "Cl to 1 Mo (×2); Si to 5 Mo"}, "after": {"eV_against_the_top_on_the_structures_mesh": -1.88, "parting_Cl1–Si2_Å": 4.14, "bonded": "Cl to 3 Mo (×2); Si to 6 Mo"}}, "at_the_top": {"bonds_to_the_slab_Å": {"Cl1–Mo(s)": [2.63], "Si2–Mo(s)": [2.47, 2.47, 2.84, 2.85, 2.92], "Cl3–Mo(s)": [2.54]}, "own_bonds_Å": {"Cl1–Si2": 2.37, "Si2–Cl3": 2.34}, "bader_charge_e": -0.88, "bader_charges_e": {"Cl1": -0.65, "Si2": 0.42, "Cl3": -0.65}, "work_function_eV": {"clean": 4.45, "with_it": 4.68}, "d_band_centre_of_the_bonded_atoms_when_clean_eV": -0.21, "largest_move_of_a_slab_atom_Å": 0.13, "wavenumbers_cm-1": "20 52 73 110 138 203 228 251 354", "structure_Å": "Cl1 0.00 0.00 1.86; Si2 0.69 -1.94 0.69; Cl3 -0.04 -3.42 2.34; Mo(s) 0.59 0.57 -0.63; Mo(s) -0.39 -1.85 -1.54; Mo(s) 1.65 -3.74 -1.40; Mo(s) 2.63 -1.31 -0.70; Mo(s) -0.30 -4.55 0.09"}}, "notes": ["SiCl2* has no energy, as it relaxed to 2 Cl* + Si*.", "Another path has a saddle in rev-vdW-DF2, at +0.28 eV from this top.", "Past the top further bonds part, to give 2 Cl* + Si*, so the path doesn't end at the equation's products, and any backward rate follows only from detailed balance.", "No barrier was sought between the gas and its adsorbed state."], "run_times": ["a search for a fragment's poses with the learned potential PET-MAD (69 atoms): 558 s on 16 vCPUs (Intel Xeon).", "a search for a step's saddles with the learned potential PET-MAD (69 atoms): 632 s on 16 vCPUs (AMD EPYC).", "rev-vdW-DF2 search for a saddle and its ends in our DFT code, with the learned potential PET-MAD choosing the steps, 2 runs (69 atoms): 291 to 1,923 s each on 16 vCPUs (AMD EPYC).", "rev-vdW-DF2 relaxation of a slab in our DFT code (66 atoms): 29 s on 16 vCPUs (AMD EPYC).", "rev-vdW-DF2 single point on a slab in our DFT code, with a search for lower electronic states, 3 runs (66 to 69 atoms): 16 to 300 s each on 16 vCPUs (AMD EPYC).", "r²SCAN+rVV10 single point on a slab in our DFT code, with a search for lower electronic states, 2 runs (66 to 69 atoms): 117 to 164 s each on 16 vCPUs (AMD EPYC).", "optB88-vdW single point on a slab in our DFT code, with a search for lower electronic states, 2 runs (66 to 69 atoms): 36 to 141 s each on 16 vCPUs (AMD EPYC, Intel Xeon).", "RPBE single point on a slab in our DFT code, with a search for lower electronic states, 2 runs (66 to 69 atoms): 34 to 57 s each on 16 vCPUs (AMD EPYC, Intel Xeon).", "searches for saddles and their ends with a learned potential, and not DFT (69 atoms): 21 s on one shared H100.", "rev-vdW-DF2 force constants of an adsorbate by finite differences in our DFT code (69 atoms): 288 s on 16 vCPUs (AMD EPYC)."]}